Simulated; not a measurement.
{"formula": "BaY2S4", "space_group": "Cmcm", "property": "infrared spectrum", "method": {"name": "r²SCAN+rVV10, from the harmonic vibrations at Γ and the Born charges, with the response to a field in r²SCAN", "program": "dft", "known_error": "In our tests of r²SCAN on 200 measured infrared and Raman lines of 41 crystals, half of the frequencies were within 1.6% and nine in ten within 7%, soft ones worst, but no intensity was compared with a measurement."}, "notes": ["By symmetry, the optical modes are 6Ag + 4B1g + 2B2g + 6B3g, seen in Raman spectra alone; 7B1u + 7B2u + 4B3u, seen in infrared spectra alone; and 3Au, seen in neither.", "Only a few kinds of bond are examined in naming a mode's motion, so it may also stretch others.", "The lines are at their harmonic, transverse frequencies. Stability away from Γ wasn't calculated. Intensities are areas, averaged over directions and for a mole of the formula as it's written. A relative one has the largest as 100, and is null where symmetry forbids the line. Brackets give the direction of the field that is absorbed. Only the main shares of the kinetic energy are given.", "The remaining notes are on the crystal's structure and ground state.", "The gap in r²SCAN+rVV10 is typically 20 to 30% too narrow, by our tests."], "caution": "Some of these results are doubtful; see the notes after them.", "values": {"infrared_active_lines": 18, "strongest_line_cm-1": 205, "its_intensity_km_per_mol": 951, "total_intensity_km_per_mol": 3724, "highest_polar_longitudinal_frequency_cm-1": 365, "lines": [{"frequency_cm-1": 44, "symmetry": "B1u (∥ c)", "relative_intensity": 2, "raman_active": false, "kinetic_energy": "Y 42%, S 39%, Ba 19%"}, {"frequency_cm-1": 56, "symmetry": "Au", "relative_intensity": null, "raman_active": false, "kinetic_energy": "Y 76%, S 24%"}, {"frequency_cm-1": 65, "symmetry": "B1g", "relative_intensity": null, "raman_active": true, "kinetic_energy": "Ba 76%, S 16%"}, {"frequency_cm-1": 73, "symmetry": "Ag", "relative_intensity": null, "raman_active": true, "kinetic_energy": "Ba 80%"}, {"frequency_cm-1": 84, "symmetry": "B3g", "relative_intensity": null, "raman_active": true, "kinetic_energy": "Ba 95%"}, {"frequency_cm-1": 86, "symmetry": "B3u (∥ a)", "relative_intensity": 1, "raman_active": false, "kinetic_energy": "Ba 53%, Y 37%"}, {"frequency_cm-1": 99, "symmetry": "B2g", "relative_intensity": null, "raman_active": true, "kinetic_energy": "Y 93%"}, {"frequency_cm-1": 103, "symmetry": "B1g", "relative_intensity": null, "raman_active": true, "kinetic_energy": "Y 85%"}, {"frequency_cm-1": 103, "symmetry": "B2u (∥ b)", "relative_intensity": 5, "raman_active": false, "kinetic_energy": "S 52%, Ba 28%, Y 20%"}, {"frequency_cm-1": 105, "symmetry": "B1u (∥ c)", "relative_intensity": 8, "raman_active": false, "kinetic_energy": "Ba 39%, Y 37%, S 24%"}, {"frequency_cm-1": 115, "symmetry": "B3g", "relative_intensity": null, "raman_active": true, "kinetic_energy": "Y 80%, S 19%"}, {"frequency_cm-1": 116, "symmetry": "B2u (∥ b)", "relative_intensity": 0, "raman_active": false, "kinetic_energy": "Y 51%, Ba 25%, S 24%"}, {"frequency_cm-1": 142, "symmetry": "B1u (∥ c)", "relative_intensity": 3, "raman_active": false, "kinetic_energy": "S 68%, Y 21%"}, {"frequency_cm-1": 149, "symmetry": "B2u (∥ b)", "relative_intensity": 0, "raman_active": false, "kinetic_energy": "S 71%, Y 17%"}, {"frequency_cm-1": 160, "symmetry": "Ag", "relative_intensity": null, "raman_active": true, "kinetic_energy": "Y 84%, S 16%"}, {"frequency_cm-1": 161, "symmetry": "B3u (∥ a)", "relative_intensity": 29, "raman_active": false, "kinetic_energy": "S 83%, Ba 15%"}, {"frequency_cm-1": 163, "symmetry": "B1g", "relative_intensity": null, "raman_active": true, "kinetic_energy": "S 87%"}, {"frequency_cm-1": 182, "symmetry": "B3g", "relative_intensity": null, "raman_active": true, "kinetic_energy": "Y 79%, S 19%"}, {"frequency_cm-1": 185, "symmetry": "Ag", "relative_intensity": null, "raman_active": true, "kinetic_energy": "S 46%, Y 35%, Ba 20%"}, {"frequency_cm-1": 199, "symmetry": "Au", "relative_intensity": null, "raman_active": false, "kinetic_energy": "S 80%, Y 20%", "motion": "stretches Y–S"}, {"frequency_cm-1": 201, "symmetry": "B3u (∥ a)", "relative_intensity": 91, "raman_active": false, "kinetic_energy": "S 82%, Y 18%", "motion": "stretches Y–S"}, {"frequency_cm-1": 205, "symmetry": "B2u (∥ b)", "relative_intensity": 100, "raman_active": false, "kinetic_energy": "S 69%, Y 28%", "motion": "stretches Y–S"}, {"frequency_cm-1": 216, "symmetry": "Ag", "relative_intensity": null, "raman_active": true, "kinetic_energy": "S 57%, Y 43%"}, {"frequency_cm-1": 221, "symmetry": "B1u (∥ c)", "relative_intensity": 0, "raman_active": false, "kinetic_energy": "S 77%, Y 22%", "motion": "stretches Y–S"}, {"frequency_cm-1": 228, "symmetry": "Au", "relative_intensity": null, "raman_active": false, "kinetic_energy": "S 96%", "motion": "stretches Y–S"}, {"frequency_cm-1": 229, "symmetry": "B3u (∥ a)", "relative_intensity": 21, "raman_active": false, "kinetic_energy": "S 95%", "motion": "stretches Y–S"}, {"frequency_cm-1": 231, "symmetry": "B3g", "relative_intensity": null, "raman_active": true, "kinetic_energy": "S 87%", "motion": "stretches Y–S"}, {"frequency_cm-1": 233, "symmetry": "B2u (∥ b)", "relative_intensity": 15, "raman_active": false, "kinetic_energy": "S 91%", "motion": "stretches Y–S"}, {"frequency_cm-1": 238, "symmetry": "B1u (∥ c)", "relative_intensity": 61, "raman_active": false, "kinetic_energy": "S 72%, Y 28%", "motion": "stretches Y–S"}, {"frequency_cm-1": 240, "symmetry": "B2g", "relative_intensity": null, "raman_active": true, "kinetic_energy": "S 93%", "motion": "stretches Y–S"}, {"frequency_cm-1": 241, "symmetry": "B1g", "relative_intensity": null, "raman_active": true, "kinetic_energy": "S 93%", "motion": "stretches Y–S"}, {"frequency_cm-1": 246, "symmetry": "Ag", "relative_intensity": null, "raman_active": true, "kinetic_energy": "S 83%, Y 17%", "motion": "stretches Y–S"}, {"frequency_cm-1": 262, "symmetry": "B1u (∥ c)", "relative_intensity": 32, "raman_active": false, "kinetic_energy": "S 93%", "motion": "stretches Y–S"}, {"frequency_cm-1": 265, "symmetry": "B3g", "relative_intensity": null, "raman_active": true, "kinetic_energy": "S 85%", "motion": "stretches Y–S"}, {"frequency_cm-1": 284, "symmetry": "Ag", "relative_intensity": null, "raman_active": true, "kinetic_energy": "S 88%", "motion": "stretches Y–S"}, {"frequency_cm-1": 286, "symmetry": "B2u (∥ b)", "relative_intensity": 2, "raman_active": false, "kinetic_energy": "S 94%", "motion": "stretches Y–S"}, {"frequency_cm-1": 310, "symmetry": "B2u (∥ b)", "relative_intensity": 0, "raman_active": false, "kinetic_energy": "S 70%, Y 30%", "motion": "stretches Y–S"}, {"frequency_cm-1": 317, "symmetry": "B1u (∥ c)", "relative_intensity": 20, "raman_active": false, "kinetic_energy": "S 98%", "motion": "stretches Y–S"}, {"frequency_cm-1": 349, "symmetry": "B3g", "relative_intensity": null, "raman_active": true, "kinetic_energy": "S 87%", "motion": "stretches Y–S"}]}, "structure": {"cell": {"a": 4.026, "b": 13.143, "c": 13.567}, "sites": [["Ba", "4c", 0, 0.1108, 0.25], ["Y", "8f", 0, 0.3653, 0.0671], ["S", "4a", 0, 0, 0], ["S", "4c", 0, 0.4358, 0.25], ["S", "8f", 0, 0.2671, 0.6107]], "relaxed_in": "r²SCAN+rVV10", "starting_structure": "a calculated one from the Alexandria database"}, "ground_state": {"method": "r²SCAN+rVV10", "program": "dft", "energy_above_hull_meV_per_atom": 29, "magnetic_order": "none"}, "notes_on_the_results": {"notes": ["The second strongest line, at 201 cm⁻¹, is 91% as strong as the strongest, so a small error could make them change places.", "The Born charges, as means over directions and each element's atoms, are 2.70 for Ba, 3.83 for Y and −2.59 for S. A line's dipole needn't follow from the mean Born charges, since their principal values run from −3.85 to −1.54 for S.", "The remaining notes are on the crystal's structure and ground state.", "The crystal lies 29 meV per atom above another structure of this formula, one from the Materials Project in space group Pnma."]}, "run_times": {"this_property": ["r²SCAN+rVV10 finite-difference Γ-point phonons with their ground state (14 atoms, 48 k-points): 98 s on 16 vCPUs (Intel Xeon).", "r²SCAN DFPT permittivity and Born charges with their ground state (14 atoms, 48 k-points, further k-points of its own for the field's response): 45 s on 16 vCPUs (Intel Xeon).", "Together these used 38 vCPU-minutes."]}}